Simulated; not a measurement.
{"formula": "Y4ScIr5", "space_group": "P4/mmm", "property": "optical response and colour of a metal", "method": {"name": "r²SCAN", "program": "dft", "known_error": "In our tests on 21 metals, its reflectance near 633 nm missed the measured one by 4 percentage points in the median, but by 19 to 28 in copper, TiN and AuAl₂, and in an earlier test by 38 in VN."}, "notes": ["The spectrum is that of independent particles, without local fields or spin–orbit coupling. The free electrons' damping isn't calculated, but taken as 0.1 eV. The transitions between bands are smeared by 0.1 eV, and their lifetimes, which would smooth peaks and dips, are left out.", "A reflectance is a flat surface's at normal incidence, and the colour is that of its mirror reflection in daylight. They and ε are means over polarisations. The film is free-standing and has that mean ε, and the sunlight is AM1.5G. The sphere is far smaller than the wavelength, and a value for a range is a mean over photon energy. The dip is the lowest clear local minimum from 390 to 750 nm, and its place is only rough.", "The lowest plasmon is taken as the first energy at which ε₁ rises through zero with an ε₂ under 2, or under 5 if that zero is sharp. The strongest peak of energy loss can lie far higher. Over 8 eV ε₁ often grazes zero, so the plasmon can be many eV wide, and another zero could have counted. Its energy hasn't been tested against measurement."], "values": {"unscreened_plasma_energy_of_free_electrons_eV": 5.31, "least_unscreened_plasma_energy_over_polarisations_eV": 4.79, "polarisation_of_plasmon_and_onset": "along c", "lowest_plasmon_eV": 11.63, "interband_onset_eV": null, "reflectance_percent": {"450 nm": 30, "550 nm": 53, "633 nm": 67, "650 nm": 68}, "permittivity_at_633_nm": {"ε1": -9.5, "ε2": 10}, "dip_in_reflectance": {"wavelength_nm": 450, "reflectance_percent": 30}, "interband_ε2": {"0.5 eV": 83, "0.75 eV": 71, "1 eV": 43, "1.25 eV": 28, "1.5 eV": 18, "2 eV": 9.4, "3 eV": 7.3, "5 eV": 13}, "plasmonic_quality_−ε1/ε2_at_633_nm": 0.91, "colour_CIELAB": {"L*": 78, "a*": 5, "b*": 26, "C*": 27}, "sunlight_absorbed_by_an_opaque_piece_percent": 36, "daylight_through_a_10_nm_film_percent": 45, "width_of_hyperbolic_range_eV": 0.0, "absorption_of_a_small_sphere_in_water_um2_per_um3": {"400 to 700 nm": 24, "700 to 1350 nm": 4.2}, "mean_interband_ε2_from_800_to_2500_nm": 47}, "structure": {"cell": {"a": 3.324, "c": 17.401}, "sites": [["Y", "2g", 0, 0, 0.1937], ["Y", "2g", 0, 0, 0.3979], ["Sc", "1a", 0, 0, 0], ["Ir", "1d", 0.5, 0.5, 0.5], ["Ir", "2h", 0.5, 0.5, 0.0888], ["Ir", "2h", 0.5, 0.5, 0.2951]], "relaxed_in": "r²SCAN", "starting_structure": "a calculated one from the Alexandria database"}, "ground_state": {"method": "r²SCAN", "program": "dft", "energy_above_hull_meV_per_atom": 18, "magnetic_order": "none"}, "notes_on_the_results": {"notes": ["The free electrons' plasma energy is 5.31 eV (4.8 across c and 6.2 along c). The plasmon is given for light polarised along c, where the crystal conducts best. That polarisation's ε₁ first rises through zero at 2.50 eV, but with an ε₂ of 4.9 that is too damped to count as a plasmon. With such a loss a zero counts only if its width is under a fifth of its energy, and this one's width is 0.58 eV. The lowest zero that is sharp, or has little loss, is the plasmon at 11.63 eV.", "Up to 8 eV, the mean ε₂ of the transitions between bands has local peaks of 85 at 0.6 eV and 16 at 4.6 eV. For light polarised along c, the ε₂ of the transitions between bands is already over 1 at 0.3 eV, the lowest energy that is looked at, so no onset is given. A clear window, in which it stays under 1 just above the plasmon, is looked for only where the plasmon lies under 5 eV.", "At 633 nm, depending on the polarisation, it reflects 65% across c and 69% along c, a contrast of 4 points.", "Between 0.5 and 5 eV, a small sphere of it in water absorbs with its most prominent peak at 2.37 eV, where its cross-section for each volume is 37 μm² per μm³ and ε is −2.5 + 5.0i. The sphere's plasmon needs ε₁ near −3.5 and a small ε₂.", "From 2.51 eV to 2.58 eV, ε₁ is negative for one polarisation and positive for another. But to count as hyperbolic it has to be larger in size than ε₂ in both, and no such range is 0.05 eV wide. Within that stretch it comes nearest at 2.54 eV, where ε is −0.63 + 7.0i across c and 0.59 + 5.0i along c."]}, "run_times": {"this_property": ["r²SCAN single point with independent-particle optics (10 atoms, 324 k-points, 162-point k-mesh for the optics, 177 bands, k·p interpolation between the k-points): 3.1 min on 4 vCPUs (AMD EPYC)."]}}